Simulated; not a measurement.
{"material": "amorphous Fe₆₂Cr₂₀B₁₈", "nominal_atomic_percent": {"B": 18.0, "Cr": 20.0, "Fe": 62.0}, "how_its_cells_were_made": "The learned potential PET-OMat-S 1.0 cooled 4 melts of about 100 atoms (starting temperature 2300 to 2700 K) at 63 to 75 K/ps, with its pressure corrected to DFT's, to 45% of their starting temperature, and then to 300 K in a few ps. VASP, in r²SCAN at one k-point, with collinear spin from a ferromagnetic start, then relaxed each glass's atoms and volume at 0 K. So fast a quench leaves more disorder than a real glass has, and the composition may really crystallise or unmix.", "cell": "Number 3 of 4. One cell's values scatter about the glass's.", "atoms_in_the_cell": {"B": 18, "Cr": 20, "Fe": 62}, "structure": {"method": "A learned potential's quench, relaxed in r²SCAN by VASP.", "cubic_cell_side_angstrom": 10.309, "positions_angstrom": {"B": [[5.37, 10.29, 3.81], [2.75, 6.7, 0.44], [5.0, 10.11, 10.04], [10.15, 1.78, 9.24], [2.48, 0.32, 1.9], [3.3, 3.78, 2.32], [5.91, 6.6, 7.72], [0.86, 9.07, 7.35], [7.82, 8.42, 2.03], [2.16, 10.04, 8.1], [4.9, 3.98, 9.31], [2.06, 2.9, 6.76], [4.47, 4.12, 3.57], [3.42, 1.21, 5.14], [7.97, 3.35, 3.81], [5.7, 6.79, 3.56], [1.0, 8.01, 3.11], [6.42, 0.51, 2.53]], "Cr": [[4.92, 4.85, 7.11], [6.17, 8.1, 9.23], [5.19, 3.96, 1.27], [6.51, 5.39, 9.43], [9.8, 2.24, 3.29], [1.66, 6.16, 2.28], [1.9, 1.69, 8.83], [6.63, 6.5, 5.62], [3.71, 3.17, 5.56], [8.31, 2.32, 8.11], [9.3, 2.92, 0.85], [0.73, 3.73, 4.98], [9.17, 4.87, 9.07], [0.42, 9.95, 9.29], [1.2, 8.23, 0.72], [4.12, 6.08, 2.24], [6.46, 4.78, 3.23], [9.33, 8.59, 3.69], [8.63, 0.46, 2.34], [2.67, 7.32, 4.53]], "Fe": [[2.99, 2.19, 0.96], [2.92, 9.43, 6.27], [0.91, 9.08, 5.1], [8.33, 7.16, 0.02], [4.3, 8.22, 0.41], [1.55, 5.65, 8.65], [4.56, 1.88, 9.55], [4.84, 8.3, 4.77], [2.34, 1.95, 3.3], [10.16, 7.47, 8.69], [2.5, 4.8, 3.91], [7.16, 9.23, 4.46], [4.31, 9.57, 8.21], [2.87, 10.18, 10.16], [0.29, 3.31, 7.59], [1.38, 7.25, 6.68], [0.83, 10.18, 3.0], [7.52, 4.54, 7.2], [6.2, 3.5, 5.26], [8.84, 2.62, 5.75], [6.35, 8.67, 6.86], [6.8, 2.96, 9.87], [0.27, 5.54, 0.51], [3.31, 10.04, 3.88], [4.2, 6.15, 9.27], [0.26, 6.45, 4.54], [8.41, 9.2, 8.56], [9.49, 4.82, 2.87], [2.91, 4.64, 0.34], [7.14, 2.47, 1.97], [9.95, 5.56, 6.79], [3.11, 3.72, 8.34], [7.98, 6.83, 7.88], [5.33, 0.65, 5.82], [3.51, 1.31, 7.27], [4.88, 2.06, 3.38], [8.51, 0.86, 10.08], [6.44, 0.45, 8.67], [2.33, 5.17, 6.36], [7.81, 6.81, 3.43], [5.7, 2.6, 7.49], [10.08, 0.6, 7.17], [9.34, 0.32, 4.84], [5.64, 8.64, 2.54], [9.14, 8.22, 6.25], [4.51, 5.65, 4.89], [0.98, 3.48, 9.93], [6.83, 9.76, 0.69], [9.36, 9.17, 0.77], [6.36, 6.76, 1.32], [7.18, 1.44, 4.28], [4.52, 0.34, 1.67], [8.47, 4.95, 5.01], [1.3, 1.31, 5.43], [9.64, 7.03, 2.01], [2.88, 8.49, 2.22], [2.38, 8.03, 8.79], [7.89, 4.86, 1.09], [4.03, 7.28, 6.93], [7.67, 0.41, 6.56], [1.22, 3.69, 2.03], [0.72, 1.09, 0.94]]}}, "density": {"method": "The volume that VASP's r²SCAN gave after the learned potential's quench.", "known_error": "Against 31 measured amorphous metals it was 3% high on average, and its root-mean-square error in a change was 9%.", "g_per_cm3": 7.12}}